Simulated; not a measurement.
{"material": "amorphous SiO₂/largely crystalline HfO₂ with an oxide layer of 50% Ge and 50% Y", "family": "dipole layers between amorphous silica and largely crystalline hafnia", "design": {"dopant": "Y", "codopant": "Ge", "share": 50}, "added_cations_1e14_per_cm2": {"Ge": 3.63, "Y": 3.63}, "method": "Learned potentials made this structure. NEP89 quenched the two films, and PET-MAD relaxed them, and then, with every mass set to 25 u, melted the middle of the stack at 5000 K, held it at 3200 K for 4.5 ps, cooled it to 1400 K in 9 ps and then to 100 K, and relaxed it. r²SCAN at 500 eV (PAW, Γ point, dipole correction) then relaxed it for up to 12 steps, towards 0.12 eV/Å. Atoms tagged 0 stayed where the potentials put them, and those tagged 2 moved as one body. The undoped stacks' and crystalline oxides' values were calculated beforehand in the DFT code, with the same PAW files. A threshold shift is the vacuum step of a blank, which is the same stack with a layer of HfO₂, less this stack's.", "check_against_measurements": "This method missed its check: for six elements, differences between mean shifts were 0.32 V off, where 0.25 was allowed and predicting no change gives 0.44. That supports a large change's direction, and not its size. The other quantities are unchecked. No measured shift was compared for Ge. Measured with Y alone, in other stacks: −0.14 V for 0.1 nm of its oxide, and −0.22 V for 0.7 nm (Zheng et al., IEEE Transactions on Electron Devices, 2022).", "limits": "There is no silicon channel, gate metal or fixed charge, and the layer was put at the interface by hand. The potentials have no explicit long-range electrostatics. PET-MAD's energies favour large dipoles more than r²SCAN's do, so it probably exaggerates differences between layers. The slab's free faces can set its gap. The melt's height is fixed by an assumed volume for each oxide, which the added thickness mostly repeats.", "note": "This is one small glass. Its step scatters from glass to glass by 0.6 to 1.2 V, depending on the layer, so only the mean of many is a prediction. A state's shares are as the DFT code divides it among the atoms, and another division would give other shares.", "zero_of_the_shifts": "The blank only adds HfO₂ to HfO₂, which should shift nothing, yet its vacuum step lies 0.26 ± 0.05 V from that of the stack with no layer, for an unknown cause. So the zero of these shifts is unsure by about that much, and those from the blank were mostly more negative than the measured ones. This layer's mean shift is negative from the blank and positive from the stack with no layer, so the calculation doesn't show which way it moves a threshold.", "threshold_shift_of_all_cells_V": {"mean": -0.162, "standard_error": 0.073, "cells": 127, "mean_from_the_stack_with_no_layer": 0.098}, "r2SCAN": {"vacuum_step_hafnia_less_silica_eV": -1.921, "slab_gap_eV": 3.832, "highest_filled_state_shares": {"O": 0.94, "Si": 0.0, "Hf": 0.0, "Y": 0.05, "Ge": 0.01}, "lowest_empty_state_shares": {"O": 0.53, "Si": 0.01, "Hf": 0.29, "Y": 0.06, "Ge": 0.11}, "threshold_shift_V": 0.244, "largest_force_left_eV_per_angstrom": 0.06, "dopants": {"Ge": {"effective_coordination_number": 4.16, "oxygen_bond_angstrom": 1.788, "share_of_its_oxygens_on_Si": 0.43, "share_of_its_oxygens_on_Hf": 0.21}, "Y": {"effective_coordination_number": 4.54, "oxygen_bond_angstrom": 2.235, "share_of_its_oxygens_on_Si": 0.29, "share_of_its_oxygens_on_Hf": 0.43}}, "Si_O_Si_bridges": 42, "oxygens_on_one_Si": 12, "O_O_bonds": 0}, "structure_from_the_learned_potentials": {"cell_angstrom": [10.5, 10.5, 29.0], "elements": "O O O O Si O O Si Si Si O O Si O O O O Si Si O O O O O Si Si O Si O O O O O Si Si Si O Si Si Si Si O O O O O O Si O O O O O O O O O O Si Si Si O O Si O O Si O O O Si O O O Hf O O Hf O O O Hf O O Hf O Hf Hf O O O O Hf Hf Hf O O O Hf Hf O O O O O O O Hf Hf Hf Hf O O Hf Hf O O O O Hf O O Hf Hf O Hf O Hf O O O Hf O O O O O O Hf O O O O O O O O Y O O Y O Ge O O Y O Ge Y Ge O O O O O Ge", "tags": "0100101111100111011011101001101010000000011100100110101000010000011011102121121212222122211211122112222222111111122211111211211212121212222212111111111111111111111111", "positions_angstrom": [[6.782, 2.084, 7.315], [1.546, 7.617, 15.584], [2.41, 1.189, 8.112], [6.141, 0.869, 5.076], [0.922, 8.841, 12.99], [6.708, 7.78, 6.344], [10.471, 7.474, 13.177], [0.092, 0.673, 11.251], [10.347, 5.2, 9.67], [6.743, 8.517, 11.616], [6.8, 2.134, 14.83], [4.824, 8.987, 5.196], [7.979, 6.825, 6.762], [5.211, 1.793, 12.158], [4.849, 6.113, 9.622], [9.876, 6.724, 10.103], [10.348, 5.186, 7.997], [2.512, 0.398, 9.537], [8.364, 7.14, 9.629], [9.706, 1.882, 7.718], [1.451, 1.124, 10.508], [8.683, 6.944, 14.861], [9.319, 4.118, 10.368], [5.014, 4.557, 7.512], [5.326, 0.712, 10.969], [10.426, 5.354, 6.382], [1.465, 5.712, 5.93], [2.647, 4.471, 11.132], [2.149, 9.365, 9.139], [2.702, 5.34, 8.208], [1.285, 4.962, 10.425], [10.083, 3.88, 5.825], [0.264, 9.628, 11.743], [9.359, 0.531, 8.552], [7.016, 2.098, 5.702], [4.957, 0.007, 5.804], [5.346, 5.989, 5.254], [6.513, 0.741, 8.172], [1.21, 9.049, 7.836], [5.143, 7.518, 5.864], [9.977, 2.309, 6.171], [7.575, 8.419, 10.235], [7.453, 5.874, 10.066], [2.369, 3.445, 12.336], [9.336, 6.486, 5.886], [7.905, 10.429, 8.191], [3.884, 0.375, 10.354], [2.366, 6.455, 7.081], [0.948, 1.643, 5.836], [5.998, 9.917, 11.649], [6.172, 1.204, 9.68], [7.331, 5.355, 6.951], [7.911, 8.293, 12.704], [8.602, 1.874, 5.362], [3.662, 3.842, 9.986], [1.222, 7.476, 7.626], [6.362, 3.542, 5.302], [3.753, 7.246, 6.727], [2.174, 0.802, 6.516], [5.112, 5.972, 11.216], [5.979, 4.816, 6.232], [10.334, 9.829, 8.111], [5.356, 10.391, 7.401], [4.13, 4.898, 8.829], [1.809, 9.721, 6.488], [5.585, 7.376, 11.875], [8.848, 7.138, 13.262], [3.577, 0.885, 5.696], [9.414, 0.783, 10.148], [6.023, 4.719, 11.697], [1.045, 9.159, 15.857], [8.545, 7.534, 8.082], [7.625, 5.596, 22.098], [8.14, 2.165, 17.911], [2.373, 6.715, 22.395], [2.453, 6.945, 20.299], [7.546, 10.207, 16.981], [9.375, 1.463, 22.396], [7.585, 6.871, 18.252], [7.623, 8.122, 21.906], [5.223, 7.375, 15.322], [4.123, 4.131, 23.495], [4.115, 2.875, 21.912], [5.874, 8.088, 23.858], [2.373, 1.466, 22.396], [9.09, 4.17, 19.657], [5.876, 6.714, 22.39], [4.123, 9.38, 23.493], [2.376, 5.281, 23.925], [0.568, 1.94, 17.88], [0.697, 9.829, 14.341], [0.62, 8.121, 21.909], [7.488, 8.201, 19.808], [2.286, 0.598, 18.228], [4.293, 2.8, 19.678], [5.877, 5.28, 23.918], [0.622, 2.872, 21.914], [5.922, 9.342, 19.474], [9.396, 0.384, 17.862], [5.875, 1.464, 22.395], [9.374, 2.836, 23.866], [2.371, 8.088, 23.864], [5.874, 0.028, 23.921], [2.375, 0.03, 23.922], [4.123, 0.349, 22.102], [7.623, 2.872, 21.91], [3.979, 1.624, 18.178], [9.594, 5.807, 18.654], [7.595, 2.707, 19.762], [0.424, 2.86, 19.683], [4.293, 8.343, 19.816], [0.675, 7.217, 18.328], [10.051, 3.672, 14.677], [0.624, 9.377, 23.493], [7.624, 9.376, 23.491], [9.375, 0.026, 23.923], [2.414, 5.12, 14.636], [0.541, 10.434, 19.135], [5.832, 6.829, 20.271], [0.236, 1.878, 14.406], [9.413, 7.083, 20.3], [7.625, 0.347, 22.104], [2.418, 6.058, 18.593], [5.74, 5.601, 18.362], [9.373, 8.085, 23.861], [0.488, 8.596, 19.796], [3.791, 4.57, 18.682], [7.626, 4.13, 23.491], [5.899, 1.654, 20.297], [9.373, 5.279, 23.92], [2.69, 9.448, 19.433], [0.625, 4.128, 23.497], [2.305, 2.031, 20.144], [5.873, 2.839, 23.863], [4.174, 7.099, 18.184], [0.625, 0.345, 22.103], [0.626, 5.594, 22.104], [2.373, 2.839, 23.868], [9.376, 6.713, 22.391], [4.115, 8.124, 21.908], [9.344, 1.643, 20.258], [4.123, 5.598, 22.103], [6.093, 4.065, 19.578], [0.967, 4.702, 18.994], [4.776, 3.713, 14.034], [9.184, 1.242, 15.63], [6.557, 4.764, 16.849], [7.064, 8.079, 15.917], [9.608, 5.194, 16.806], [7.698, 3.195, 12.534], [8.204, 3.551, 16.148], [2.16, 2.272, 14.751], [7.896, 4.637, 11.384], [8.986, 9.368, 19.26], [6.928, 9.754, 14.482], [0.225, 5.771, 15.034], [10.188, 9.391, 16.702], [7.493, 0.55, 15.396], [3.522, 7.063, 14.192], [6.111, 2.84, 13.222], [8.655, 5.695, 12.604], [3.58, 5.691, 11.849], [2.439, 8.418, 12.925], [10.32, 1.567, 12.55], [2.197, 10.068, 16.546], [3.012, 3.581, 13.987]]}, "structure_after_r2SCAN": {"cell_angstrom": [10.5, 10.5, 29.0], "elements": "O O O O Si O O Si Si Si O O Si O O O O Si Si O O O O O Si Si O Si O O O O O Si Si Si O Si Si Si Si O O O O O O Si O O O O O O O O O O Si Si Si O O Si O O Si O O O Si O O O Hf O O Hf O O O Hf O O Hf O Hf Hf O O O O Hf Hf Hf O O O Hf Hf O O O O O O O Hf Hf Hf Hf O O Hf Hf O O O O Hf O O Hf Hf O Hf O Hf O O O Hf O O O O O O Hf O O O O O O O O Y O O Y O Ge O O Y O Ge Y Ge O O O O O Ge", "tags": "0100101111100111011011101001101010000000011100100110101000010000011011102121121212222122211211122112222222111111122211111211211212121212222212111111111111111111111111", "positions_angstrom": [[6.782, 2.084, 7.315], [1.634, 7.763, 15.552], [2.41, 1.189, 8.112], [6.141, 0.869, 5.076], [0.935, 8.928, 12.938], [6.708, 7.78, 6.344], [10.486, 7.561, 13.156], [0.09, 0.738, 11.223], [10.364, 5.237, 9.66], [6.746, 8.577, 11.587], [6.841, 2.291, 14.774], [4.824, 8.987, 5.196], [7.979, 6.825, 6.762], [5.206, 1.87, 12.13], [4.87, 6.116, 9.593], [9.899, 6.766, 10.092], [10.348, 5.186, 7.997], [2.518, 0.399, 9.534], [8.387, 7.193, 9.639], [9.706, 1.882, 7.718], [1.464, 1.154, 10.492], [8.724, 7.018, 14.847], [9.322, 4.171, 10.343], [5.014, 4.557, 7.512], [5.324, 0.763, 10.962], [10.426, 5.354, 6.382], [1.465, 5.712, 5.93], [2.658, 4.525, 11.134], [2.151, 9.366, 9.14], [2.702, 5.34, 8.208], [1.297, 5.009, 10.428], [10.083, 3.88, 5.825], [0.231, 9.692, 11.71], [9.359, 0.531, 8.552], [7.016, 2.098, 5.702], [4.957, 0.007, 5.804], [5.346, 5.989, 5.254], [6.513, 0.741, 8.172], [1.21, 9.049, 7.836], [5.143, 7.518, 5.864], [9.977, 2.309, 6.171], [7.622, 8.492, 10.234], [7.454, 5.959, 10.124], [2.372, 3.543, 12.373], [9.336, 6.486, 5.886], [7.905, 10.429, 8.191], [3.889, 0.387, 10.356], [2.366, 6.455, 7.081], [0.948, 1.643, 5.836], [6.025, 9.987, 11.65], [6.166, 1.236, 9.666], [7.331, 5.355, 6.951], [7.862, 8.274, 12.709], [8.602, 1.874, 5.362], [3.668, 3.86, 10.003], [1.222, 7.476, 7.626], [6.362, 3.542, 5.302], [3.753, 7.246, 6.727], [2.174, 0.802, 6.516], [5.135, 6.023, 11.186], [5.979, 4.816, 6.232], [10.334, 9.829, 8.111], [5.356, 10.391, 7.401], [4.13, 4.898, 8.829], [1.809, 9.721, 6.488], [5.554, 7.464, 11.804], [8.873, 7.177, 13.245], [3.577, 0.885, 5.696], [9.405, 0.83, 10.135], [6.047, 4.803, 11.747], [1.126, 9.312, 15.792], [8.545, 7.534, 8.082], [7.677, 5.841, 21.971], [8.197, 2.388, 17.791], [2.426, 6.96, 22.268], [2.506, 7.157, 20.159], [7.61, 10.398, 16.91], [9.428, 1.708, 22.269], [7.659, 7.074, 18.132], [7.675, 8.367, 21.779], [5.278, 7.574, 15.197], [4.176, 4.376, 23.368], [4.167, 3.12, 21.785], [5.926, 8.332, 23.731], [2.425, 1.711, 22.269], [9.158, 4.38, 19.565], [5.928, 6.958, 22.263], [4.175, 9.625, 23.366], [2.428, 5.526, 23.798], [0.643, 2.154, 17.774], [0.758, 9.938, 14.271], [0.673, 8.366, 21.782], [7.545, 8.418, 19.676], [2.345, 0.821, 18.108], [4.348, 3.031, 19.551], [5.929, 5.524, 23.792], [0.674, 3.117, 21.787], [5.973, 9.551, 19.357], [9.458, 0.592, 17.769], [5.927, 1.709, 22.268], [9.427, 3.081, 23.74], [2.423, 8.333, 23.737], [5.926, 0.273, 23.794], [2.427, 0.275, 23.796], [4.175, 0.594, 21.976], [7.675, 3.117, 21.784], [4.036, 1.852, 18.063], [9.657, 6.006, 18.55], [7.65, 2.932, 19.632], [0.485, 3.083, 19.568], [4.347, 8.549, 19.681], [0.718, 7.424, 18.211], [10.141, 3.824, 14.585], [0.676, 9.622, 23.366], [7.677, 9.621, 23.365], [9.427, 0.271, 23.796], [2.498, 5.257, 14.637], [0.606, 10.654, 19.036], [5.888, 7.048, 20.145], [0.303, 2.023, 14.338], [9.467, 7.297, 20.184], [7.677, 0.592, 21.978], [2.473, 6.282, 18.437], [5.788, 5.813, 18.222], [9.425, 8.33, 23.734], [0.555, 8.806, 19.668], [3.85, 4.794, 18.557], [7.678, 4.375, 23.364], [5.953, 1.888, 20.177], [9.425, 5.524, 23.794], [2.746, 9.659, 19.304], [0.677, 4.373, 23.371], [2.367, 2.249, 20.036], [5.925, 3.084, 23.736], [4.232, 7.318, 18.047], [0.677, 0.59, 21.976], [0.678, 5.839, 21.978], [2.425, 3.084, 23.741], [9.428, 6.958, 22.264], [4.168, 8.369, 21.782], [9.397, 1.86, 20.133], [4.175, 5.843, 21.977], [6.159, 4.288, 19.433], [1.04, 4.92, 18.9], [4.813, 3.809, 14.013], [9.265, 1.421, 15.564], [6.625, 4.985, 16.719], [7.12, 8.255, 15.786], [9.696, 5.324, 16.734], [7.721, 3.222, 12.452], [8.255, 3.755, 16.013], [2.22, 2.392, 14.786], [7.935, 4.692, 11.382], [9.053, 9.579, 19.166], [7.104, 9.938, 14.372], [0.315, 5.902, 14.975], [10.276, 9.579, 16.641], [7.575, 0.737, 15.329], [3.592, 7.189, 14.076], [6.121, 2.952, 13.149], [8.716, 5.718, 12.62], [3.599, 5.754, 11.816], [2.447, 8.498, 12.829], [10.346, 1.661, 12.507], [2.273, 10.252, 16.451], [3.06, 3.696, 14.006]]}, "run_times": ["melt and quench of 2 cells with the learned potential PET-MAD, 64 runs (166 atoms): 2,985 to 5,822 s each on 4 vCPUs (AMD EPYC, Intel Xeon).", "r²SCAN relaxation, 128 runs (166 atoms): 103 to 894 s each on 16 vCPUs (AMD EPYC, Intel Xeon).", "HSE06 single point, 4 runs (166 atoms): 470 to 863 s each on 16 vCPUs (AMD EPYC, Intel Xeon)."]}